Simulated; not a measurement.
{"formula": "Li3Mn2PaSe6", "space_group": "C2/m", "property": "Bader charges", "method": {"name": "r²SCAN, with Bader's analysis of the density", "program": "our DFT code", "known_error": "In our tests on over 100 crystals, our DFT code's and VASP's mean charges of an element differed by 0.01 e in the median, and by about 0.3 e at most, in perchlorates, where our DFT code's match a calculation with all the electrons."}, "notes": ["A Bader charge is not an oxidation state: in a salt it's usually smaller, and in an alloy it also counts how the atoms share the space.", "Our own script averages the atoms' charges, and gives any maximum of the density on a bond between two like atoms of a non-metal or metalloid to those atoms.", "The values leave out spin–orbit coupling.", "The remaining notes are on the crystal's structure and ground state.", "Few compounds of Pa have been made, so a missing competing phase is likelier than usual.", "With spin–orbit coupling a gap in r²SCAN is usually too narrow, so it needn't be nearer the real one than the gap without.", "r²SCAN can choose the wrong magnetic order, or give one to a crystal that really has none."], "caution": "The crystal's structure or ground state is in some doubt; see the notes after the results.", "structure": {"cell": {"a": 6.737, "b": 11.667, "c": 6.833, "beta": 109.15}, "sites": [["Li", "2a", 0, 0, 0], ["Li", "4g", 0, 0.3349, 0], ["Mn", "4h", 0, 0.167, 0.5], ["Pa", "2d", 0, 0.5, 0.5], ["Se", "4i", 0.2423, 0, 0.7441], ["Se", "8j", 0.2493, 0.1694, 0.2548]], "relaxed_in": "r²SCAN", "starting_structure": "a calculated one from the Alexandria database"}, "values": {"mean_charges_e": {"Li": 0.9, "Mn": 1.19, "Pa": 2.18, "Se": -1.21}, "mean_basin_volumes_Å3": {"Li": 3.9, "Mn": 12.6, "Pa": 19.4, "Se": 32.9}}, "ground_state": {"method": "r²SCAN", "program": "our DFT code", "energy_above_hull_meV_per_atom": 0, "magnetic_order": "antiferromagnetic"}, "notes_on_the_results": {"notes": ["The remaining notes are on the crystal's structure and ground state.", "Without a U, the gap in r²SCAN of a compound with moments on an open d shell can be several times too narrow."]}, "run_times": {"this_property": ["Our DFT code, r²SCAN single point with Bader charges (12 atoms, 180 k-points, spin-polarised): 55 s on 16 vCPUs (Intel Xeon)."]}}